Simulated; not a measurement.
{"formula": "LuOs2Al10", "space_group": "Cmcm", "property": "plasma frequency and Fermi velocity", "method": {"name": "r²SCAN", "program": "The DFT code and BoltzTraP2 26.3.1", "known_error": "In our tests on 28 metals, its plasma frequencies missed the measured ones by 13% in the median and were mostly too high, most of all in the magnets Fe and FeSn, at 1.7 and 2.6 times the measured."}, "notes": ["BoltzTraP2 interpolated the bands from 244 irreducible k-points. The sums over the Fermi surface are at 300 K, without spin–orbit coupling. The plasma frequency is Drude's, unscreened. All electrons are taken to have one mean free path λ, which isn't calculated. Correlations that make electrons heavier are left out."], "structure": {"cell": {"a": 9.037, "b": 10.16, "c": 9.056}, "sites": [["Lu", "4c", 0, 0.1303, 0.25], ["Os", "8d", 0.25, 0.25, 0], ["Al", "8e", 0.2238, 0, 0], ["Al", "8f", 0, 0.1551, 0.6003], ["Al", "8f", 0, 0.3764, 0.0483], ["Al", "8g", 0.1509, 0.6316, 0.25], ["Al", "8g", 0.2205, 0.3653, 0.25]], "relaxed_in": "r²SCAN", "starting_structure": "a measured one from the Crystallography Open Database"}, "values": {"plasma_frequency_eV": 2.11, "rms_fermi_velocity_1e5_m_per_s": 3.21, "resistivity_times_mean_free_path_1e-16_ohm_m2": 38.7, "lowest_plasma_frequency_eV": 1.86, "highest_plasma_frequency_eV": 2.3, "resistivity_times_mean_free_path_along_best_axis_1e-16_ohm_m2": 33.7, "resistivity_times_mean_free_path_along_worst_axis_1e-16_ohm_m2": 46.8}, "ground_state": {"method": "r²SCAN", "program": "dft", "energy_above_hull_meV_per_atom": 0, "magnetic_order": "none"}, "notes_on_the_results": {"notes": ["The plasma frequency is 2.30 eV along b, 2.14 along c and 1.86 along a, with a root mean square of 2.11. On their own k-mesh, these sums have 0.26 states per eV and atom at the Fermi level.", "The resistivity times λ is 33.7 × 10⁻¹⁶ Ω m² along b, 37.7 along c and 46.8 along a, with a harmonic mean of 38.7."]}, "run_times": {"this_property": ["r²SCAN single point with band energies, 5 runs (26 atoms, 108 k-points): from 18 s (bands at 42 k-points) to 64 s (bands at 320 k-points) on 16 vCPUs (AMD EPYC), summing to 3.1 min.", "BoltzTraP2, band interpolation and Boltzmann transport, 3 runs (26 atoms, 7 bands): from 2 s (42 irreducible k-points) to 3 s (244 irreducible k-points) on 4 vCPUs (AMD EPYC), summing to 7 s.", "Together these used 50 vCPU-minutes."]}}